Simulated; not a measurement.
{"formula": "AgCoIO6", "space_group": "C2", "property": "band gap", "method": {"name": "HSE06, without phonons or spin–orbit coupling, but for the values that name the coupling", "program": "dft", "known_error": "We have no test on such magnets, and in our tests on 44 magnetic insulators of 3d metals HSE06 missed the measured gap by 0.7 eV on average."}, "notes": ["Whether the gap is direct is judged in the zone of the magnetic cell, which is 4 times as large as the crystal's primitive cell and folds its bands.", "If this gap lies between the filled and the empty d levels of Co, HSE06 may overstate it, since in pyrite it sets such levels over 1 eV farther apart than GW does (Zhang and Jiang, 2021, Front. Chem. 9, 747972).", "That is with the moments along c, and is only an estimate, since a magnet's band edges may be other states in the two methods.", "The remaining notes are on the crystal's structure and ground state.", "r²SCAN can choose the wrong magnetic order, or give one to a crystal that really has none."], "caution": "The crystal's structure or ground state is in some doubt; see the notes after the results.", "values": {"band_gap_eV": 1.4, "gap_type": "indirect, but nearly direct", "least_direct_gap_eV": 1.43, "band_gap_with_spin_orbit_eV": 1.39, "sizes_of_the_largest_moments_within_atomic_spheres_μB": {"Ag": 0.55}}, "structure": {"cell": {"a": 5.035, "b": 8.551, "c": 4.919, "beta": 95.67}, "sites": [["Ag", "2a", 0, 0, 0], ["Co", "2b", 0, 0.3348, 0.5], ["I", "2b", 0, 0.6667, 0.5], ["O", "4c", 0.1099, 0.5001, 0.2872], ["O", "4c", 0.167, 0.189, 0.2813], ["O", "4c", 0.1712, 0.8163, 0.2853]], "relaxed_in": "r²SCAN", "starting_structure": "a calculated one from the Alexandria database"}, "ground_state": {"method": "r²SCAN", "program": "dft", "energy_above_hull_meV_per_atom": 9, "band_gap_eV": 0.1, "band_gap_with_spin_orbit_eV": 0.09, "magnetic_order": "antiferromagnetic"}, "notes_on_the_results": {"notes": ["The gap with spin–orbit coupling is HSE06's, less the 0.01 eV that the coupling takes from the gap in r²SCAN on this structure.", "The coupling changes the ground state's gap by at most a third, and on average narrows its direct gaps by under a third of the least one, so the bands are taken not to be inverted by it.", "The remaining notes are on the crystal's structure and ground state.", "The crystal's relaxation began in space group P312 with 9 atoms in the primitive cell, and didn't keep that symmetry.", "The ground state's band edges weren't searched for again with spin–orbit coupling, so its gap with that may be too wide."]}, "run_times": {"this_property": ["HSE06 single point with band energies, 2 runs (36 atoms, 20 k-points, spin-polarised): 2.9 min (bands at 9 k-points) and 3.5 min (bands at 10 k-points) on 32 vCPUs (Intel Xeon)."]}}